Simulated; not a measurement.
{"compound": "Ba(diglyme)(C2H12B2N)2", "formula": "C10H38B4BaN2O3", "g_per_mol": 415.0, "ligands_with_charges_guessed_from_their_bond_lengths": {"diglyme": "COCCOCCOC, bound by 3 O in the start", "C2H12B2N": "[BH3-][N+]([BH3-])(C)C, bound by 2 B and 4 H in the start"}, "crystal": "This packing is hypothetical. The start is the measured structure of Ca(diglyme)(C2H12B2N)2 (at 193 K, Dunbar and Girolami, 2014, doi:10.1021/ic402237b; COD 4337169), with its Ca replaced by Ba. A real crystal of the compound, if there is one, may pack or join in another way, which would probably make it less volatile. As it's used here, it's in Pnma and is made of molecules, with 4 C10H38B4BaN2O3 in a primitive cell.", "method": "Plane-wave PAW DFT in VASP 6.6.1, at 520 eV, without spin–orbit coupling. rev-vdW-DF2 relaxed the crystal, with its cell and in its starting symmetry unless a mode at Γ proved clearly unstable, and the free molecule. r²SCAN-D4, r²SCAN+rVV10 and, in all but the dearest crystals, PBE0-D4 are single points on those structures. The compound is taken to stay this crystal and to evaporate whole: melting, other crystal forms, the loss of a ligand and decomposition weren't calculated, so a value doesn't show that it can be sublimed. Each molecule is in a cube that keeps it over 9 Å from its images, with a dipole correction. The crystal's k-mesh is 2×2×1 for its energies, in a primitive cell of 10.3×11.1×18.8 Å, and repeats over at least 10.5 Å for its relaxation. PBE0's exact exchange is cut off at 7 Å in both phases. No larger or smaller molecule was tried in the vapour. Its vibrations weren't calculated, so it has no vapour pressure, and the crystal's stability is untested.", "known_errors": ["In a check against measurements, rev-vdW-DF2 met our marks for enthalpies and temperatures, but missed our mark for changes between like compounds. They're mostly halides, carbonyls, cyclopentadienyls and β-diketonates, with no amide or alkoxide. Some vibrations, single points and gases' shapes were redone after its first scores.", "On 69 measured crystals the enthalpy's mean error was 13% in rev-vdW-DF2, 13% in r²SCAN-D4, 19% in r²SCAN+rVV10 and 11% in PBE0-D4, with biases of +8%, +3%, +17% and +3%. Part of that is the measurements', as two of one compound differ by 13% on average, in the 39 that have several. In rev-vdW-DF2 the change between 92 like pairs was off by 14 kJ/mol (81% of its mean size), with the right sign in 40 of the 53 changes of 10 kJ/mol or more.", "On 29, the kelvins at which a measured pressure is reached were off by 8%, 12%, 8% and 12%, in that order of methods, and the pressures by a mean 1.0, 1.6, 1.0 and 1.7 powers of ten. For the 16 metal-organics, hypothetical packings included, log10 of the calculated pressure over the measured one averaged +1.2, +1.9, +0.1 and +2.4, and 9 M(acac)3's entropies of sublimation were 12 to 20% too high, which r²SCAN+rVV10's high enthalpies offset.", "Hypothetical packings were off by 24% in 25 enthalpies and 15% in 6 temperatures, in rev-vdW-DF2. The worst temperature, ZrBr4's, was off by -44%.", "A second DFT program, our DFT code, repeated 44 early crystals' static energies on the same structures. It differed by a mean 1.5% in r²SCAN+rVV10, but was always lower in rev-vdW-DF2: by 4 to 7% for compounds with carbon, and by up to 18% for halides.", "In small crystals, 680 eV (six tested) or finer grids (five) moved the static energies by 0.6% at most. Another 3 Å on the least vacuum and the mesh's least repeat (eleven) moved them by up to 0.3%, or 2% in SbI3. A larger cell for the vibrations moved six crystals' entropies by up to 1.6%, and their lowest optical modes by up to 7%, but in 39 whose first cell had forces of over 0.04 eV/Å it moved the entropy by up to 6%, and in 17 of those a low mode by 10 to 58%. ", "For a random 30 early molecules of over 35 atoms, a longer search of the gas's shapes, from another seed, gained at most 0.6 kJ/mol (0.3% of the static energy). "], "spin": {"net_unpaired_electrons": "0", "about": "No other spin of the crystal's own molecule was calculated."}, "sublimation": [{"change": "Ba(diglyme)(C2H12B2N)2, crystal → Ba(diglyme)(C2H12B2N)2, gas", "static_energy_kJ_per_mol": {"rev-vdW-DF2": 151.7, "r²SCAN-D4": 128.9, "r²SCAN+rVV10": 145.2, "PBE0-D4": 131.0, "range": "22.8 kJ/mol, 16% of their mean size"}, "enthalpy_at_298_K_kJ_per_mol_guessed_as_2RT_less": {"rev-vdW-DF2": 146.8, "r²SCAN-D4": 123.9, "r²SCAN+rVV10": 140.2, "PBE0-D4": 126.0, "range": "22.9 kJ/mol, 17% of their mean size"}}], "parts_of_the_first_static_energy_kJ_per_mol": {"parting_the_rigid_molecules_in_rev-vdW-DF2": 163.3, "their_relaxing_in_the_gas_in_rev-vdW-DF2": -11.6, "the_D4_term_of_r²SCAN-D4": 69.5, "the_D4_term_of_PBE0-D4": 108.6}, "in_rev-vdW-DF2": {"mean_bonds_Å": {"relaxed_crystal": {"Ba–O": 2.768, "Ba–B": 3.147}, "gas": {"Ba–O": 2.817, "Ba–B": 3.13}}, "crystal": {"density_g_per_cm3": 1.274, "short_contacts_between_molecules_Å": {"H···H": 2.05, "B···H": 2.76, "C···H": 2.83}, "space_group": "Pnma", "hall_symbol": "-P 2ac 2n", "cell_Å_and_degrees": [10.35, 11.113, 18.807, 90.0, 90.0, 90.0], "fractional_sites": "Ba 0.2902 0.2500 0.4817; O 0.1765 0.0310 0.4484; O 0.0630 0.2500 0.4054; N 0.5374 0.2500 0.3385; N 0.2447 0.2500 0.6798; C 0.2660 0.9346 0.4348; C 0.0777 0.0370 0.3944; C 0.9886 0.1408 0.4102; C 0.5957 0.1417 0.3053; C 0.2336 0.1417 0.7259; B 0.3863 0.2500 0.3221; B 0.5706 0.2500 0.4209; B 0.3829 0.2500 0.6417; B 0.1295 0.2500 0.6238; H 0.2137 0.8481 0.4315; H 0.3337 0.9309 0.4796; H 0.3188 0.9502 0.3845; H 0.1247 0.0496 0.3421; H 0.0221 0.9522 0.3937; H 0.9097 0.1426 0.3706; H 0.9454 0.1321 0.4638; H 0.5749 0.1422 0.2480; H 0.5539 0.0606 0.3297; H 0.7011 0.1423 0.3132; H 0.3141 0.1404 0.7643; H 0.2388 0.0611 0.6923; H 0.1406 0.1432 0.7544; H 0.3386 0.1584 0.3483; H 0.3704 0.2500 0.2575; H 0.6878 0.2500 0.4292; H 0.4682 0.2500 0.6866; H 0.0251 0.2500 0.6546; H 0.5235 0.1582 0.4478; H 0.3911 0.1581 0.6046; H 0.1397 0.1588 0.5868"}, "gas": {"Ba(diglyme)(C2H12B2N)2": {"search": "The learned potential OrbMol-v2 relaxed 16 shaken starts, with any groups turned, and no other isomer tried. DFT relaxed the shape that it has in the crystal's start, and the potential's lowest. The second ended lower, by 2.7 kJ/mol.", "ligand_atoms_at_bonding_distance": "Ba has 4 B and 8 H and 3 O", "dipole_D": 6.9, "structure_Å": "Ba -0.325 -0.220 0.103; O 1.064 -1.305 -2.093; O 0.489 2.233 1.201; O 1.880 1.158 -1.004; N 1.212 -2.612 2.505; N -3.217 1.537 -1.412; C 1.217 -2.725 -2.202; C 0.218 2.454 2.592; C 2.215 -0.601 -2.572; C 1.787 2.695 0.810; C 1.991 0.882 -2.409; C 1.910 2.556 -0.687; C 1.950 -3.854 2.167; C 1.170 -2.485 3.984; C -4.320 0.931 -2.200; C -3.463 2.997 -1.309; B 1.998 -1.361 1.897; B -0.285 -2.732 1.958; B -3.230 0.906 0.059; B -1.840 1.296 -2.183; H 1.343 -3.017 -3.260; H 0.304 -3.183 -1.800; H 2.086 -3.068 -1.613; H 0.934 1.898 3.222; H 0.272 3.532 2.824; H -0.803 2.095 2.777; H 3.107 -0.918 -1.996; H 2.377 -0.833 -3.642; H 1.904 3.760 1.089; H 2.568 2.102 1.324; H 2.859 1.424 -2.830; H 1.073 1.210 -2.932; H 2.870 2.993 -1.022; H 1.077 3.077 -1.195; H 2.978 -3.797 2.557; H 1.985 -3.959 1.075; H 1.430 -4.725 2.595; H 0.625 -1.569 4.245; H 0.646 -3.350 4.418; H 2.194 -2.423 4.382; H -5.280 1.105 -1.690; H -4.146 -0.150 -2.279; H -4.341 1.369 -3.209; H -4.421 3.178 -0.798; H -2.653 3.452 -0.725; H -3.481 3.445 -2.315; H 2.038 -1.491 0.671; H 1.380 -0.336 2.209; H 3.129 -1.318 2.355; H -0.826 -3.708 2.446; H -4.312 1.107 0.581; H -1.896 1.783 -3.302; H -0.237 -2.848 0.725; H -0.894 -1.704 2.277; H -3.025 -0.309 -0.041; H -2.336 1.452 0.718; H -1.647 0.079 -2.261; H -0.942 1.842 -1.534"}}}, "run_times": ["r²SCAN single point on a molecule, to choose its spin, in VASP (58 atoms): 71 s on 16 vCPUs (AMD EPYC).", "rev-vdW-DF2 relaxation of a crystal and its cell in VASP (232 atoms): 1,631 s on 32 vCPUs (Intel Xeon).", "single points on a crystal, up to r²SCAN+rVV10, in VASP (232 atoms): 555 s on 32 vCPUs (AMD EPYC).", "single points on a crystal, up to PBE0, in VASP (232 atoms): 3,229 s on 32 vCPUs (AMD EPYC).", "rev-vdW-DF2 single point on a molecule in its crystal's shape, in VASP (58 atoms): 151 s on 16 vCPUs (AMD EPYC).", "a search of a molecule's shapes, with the learned potential OrbMol-v2 (58 atoms): 136 s on 8 vCPUs (Intel Xeon).", "rev-vdW-DF2 relaxation of a molecule in VASP, 2 runs (58 atoms): 773 to 1,146 s each on 16 vCPUs (AMD EPYC).", "single points on a molecule, up to r²SCAN+rVV10, in VASP (58 atoms): 599 s on 16 vCPUs (AMD EPYC).", "single points on a molecule, up to PBE0, in VASP (58 atoms): 712 s on 16 vCPUs (AMD EPYC)."]}